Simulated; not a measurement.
{"formula": "Ba3BN3", "space_group": "P4/mmm", "property": "Bader charges", "method": {"name": "r²SCAN, with Bader's analysis of the density", "program": "our DFT code", "known_error": "In our tests on over 100 crystals, our DFT code's and VASP's mean charges of an element differed by 0.01 e in the median, and by about 0.3 e at most, in perchlorates, where our DFT code's match a calculation with all the electrons."}, "notes": ["Sites are numbered by element in the order of the structure's list, and are given only where an element's atoms differ by 0.05 e or more.", "A Bader charge is not an oxidation state: in a salt it's usually smaller, and in an alloy it also counts how the atoms share the space.", "Our own script averages the atoms' charges, and gives any maximum of the density on a bond between two like atoms of a non-metal or metalloid to those atoms."], "values": {"mean_charges_e": {"Ba": 1.37, "B": 2.06, "N": -2.06}, "charges_of_unlike_sites_e": {"N1": -1.83, "N2": -2.17}, "mean_basin_volumes_Å3": {"Ba": 26.6, "B": 4.1, "N": 21.3}}, "structure": {"cell": {"a": 4.127, "c": 8.67}, "sites": [["Ba", "1a", 0, 0, 0], ["Ba", "2h", 0.5, 0.5, 0.29], ["B", "1b", 0, 0, 0.5], ["N", "1c", 0.5, 0.5, 0], ["N", "2g", 0, 0, 0.3439]], "relaxed_in": "r²SCAN", "starting_structure": "a calculated one from the Open Quantum Materials Database"}, "ground_state": {"method": "r²SCAN", "program": "our DFT code", "energy_above_hull_meV_per_atom": 8, "magnetic_order": "none"}, "notes_on_the_results": {"notes": ["The remaining notes are on the crystal's structure and ground state.", "At its size, the gap in r²SCAN is typically 20 to 40% too narrow, by our tests, and can be under half the real one."]}, "run_times": {"this_property": ["Our DFT code, r²SCAN single point with Bader charges (7 atoms, 294 k-points): 10 s on 4 vCPUs (AMD EPYC)."]}}